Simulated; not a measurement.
{"formula": "C10H4N2S6", "space_group": "P-1", "property": "band gap under pressure", "method": {"name": "r²SCAN+rVV10, from cells of slightly less and more volume with the shape and atoms relaxed, at 0 K", "program": "dft", "known_error": "In our tests of r²SCAN on nine mostly stiff crystals without moments, the gap's dE/d ln V was on average 1.0 eV from the measured one and its dE/dP 7 meV per GPa, though a soft crystal's error per GPa can be many times that."}, "notes": ["Its molecules, chains or layers are only weakly bound to one another, so the modulus, and any slope per GPa, is rough."], "caution": "Some of these results are doubtful; see the notes after them.", "values": {"gap_slope_with_pressure_meV_per_GPa": -64.0, "gap_slope_with_log_volume_eV": 0.83, "least_direct_gap_slope_with_log_volume_eV": 0.49, "hydrostatic_bulk_modulus_GPa": 12.9}, "structure": {"cell": {"a": 6.77, "b": 7.315, "c": 13.372, "alpha": 76.23, "beta": 88.29, "gamma": 71.07}, "sites": [["C", "2i", 0.0071, 0.4521, 0.3093], ["C", "2i", 0.0255, 0.5507, 0.207], ["C", "2i", 0.0442, 0.2646, 0.9842], ["C", "2i", 0.1277, 0.1667, 0.0804], ["C", "2i", 0.1791, 0.9672, 0.272], ["C", "2i", 0.2133, 0.5662, 0.1732], ["C", "2i", 0.3192, 0.848, 0.472], ["C", "2i", 0.3698, 0.9782, 0.2451], ["C", "2i", 0.3976, 0.4909, 0.2361], ["C", "2i", 0.467, 0.2564, 0.5626], ["H", "2i", 0.293, 0.7674, 0.5482], ["H", "2i", 0.3005, 1.0004, 0.4748], ["H", "2i", 0.3433, 0.2774, 0.5059], ["H", "2i", 0.4558, 0.4015, 0.5745], ["N", "2i", 0.0045, 0.3663, 0.3939], ["N", "2i", 0.4468, 0.5691, 0.7145], ["S", "2i", 0.0269, 0.9102, 0.822], ["S", "2i", 0.1072, 0.8536, 0.3908], ["S", "2i", 0.1862, 0.3495, 0.8817], ["S", "2i", 0.2246, 0.6809, 0.0445], ["S", "2i", 0.3905, 0.1081, 0.1184], ["S", "2i", 0.3966, 0.1122, 0.6798]], "relaxed_in": "r²SCAN+rVV10", "starting_structure": "a measured one from the Crystallography Open Database"}, "ground_state": {"method": "r²SCAN+rVV10", "program": "dft", "energy_above_hull_meV_per_atom": 381, "band_gap_eV": 0.46, "magnetic_order": "none"}, "notes_on_the_results": {"notes": ["With 2% less and more volume (steps of 0.02 in ln V), and the shape and atoms relaxed, the pressure changes by +0.28 and −0.24 GPa, which is a bulk modulus of 12.9 GPa. Each 1% of volume changes a by 0.37%, b by 0.53% and c by 0.17%, and the angles too.", "The r²SCAN+rVV10 gap changes by −17 meV when squeezed and by +16 meV when stretched, so dE/d ln V is 0.83 eV and dE/dP is −64.0 meV per GPa.", "The least direct gap changes by −10 meV when squeezed and by +10 meV when stretched, so its dE/d ln V is 0.49 eV and its dE/dP is −37.9 meV per GPa.", "A slope of under 1 eV in the volume is within the method's error, so even its sign is unsure.", "The remaining notes are on the crystal's structure and ground state.", "Its volume ends 6% smaller than in the measured structure from which it began. The calculation leaves out thermal and zero-point expansion.", "In r²SCAN+rVV10, a gap as narrow as this crystal's is often half the real one, or less."]}, "run_times": {"this_property": ["r²SCAN+rVV10 relaxation in a fixed cell, 11 runs (44 atoms, 80 k-points): from 39 s (3 steps) to 2.6 min (9 steps) on 16 vCPUs, summing to 16 min.", "r²SCAN+rVV10 single point with band energies, 3 runs (44 atoms, 50 k-points): from 21 s (bands at 62 k-points) to 37 s (bands at 42 k-points) on 16 vCPUs, summing to 83 s.", "Together these used 4.7 vCPU-hours."]}}